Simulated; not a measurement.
{"formula": "PdCu3Zn4", "space_group": "I4/mmm", "property": "optical response and colour of a metal", "method": {"name": "r²SCAN", "program": "dft", "known_error": "In our tests on 21 metals, its reflectance near 633 nm missed the measured one by 4 percentage points in the median, but by 19 to 28 in copper, TiN and AuAl₂, and in an earlier test by 38 in VN."}, "notes": ["The spectrum is that of independent particles, without local fields or spin–orbit coupling. The free electrons' damping isn't calculated, but taken as 0.1 eV. The transitions between bands are smeared by 0.1 eV, and their lifetimes, which would smooth peaks and dips, are left out.", "A reflectance is a flat surface's at normal incidence, and the colour is that of its mirror reflection in daylight. They and ε are means over polarisations. The film is free-standing and has that mean ε, and the sunlight is AM1.5G. The sphere is far smaller than the wavelength, and a value for a range is a mean over photon energy. The dip is the lowest clear local minimum from 390 to 750 nm, and its place is only rough.", "r²SCAN puts the filled d bands of Cu too high, so any transitions from them begin too low, in a true metal by some tenths of an eV.", "The lowest plasmon is taken as the first energy at which ε₁ rises through zero with an ε₂ under 2, or under 5 if that zero is sharp. The strongest peak of energy loss can lie far higher. Over 8 eV ε₁ often grazes zero, so the plasmon can be many eV wide, and another zero could have counted. Its energy hasn't been tested against measurement."], "structure": {"cell": {"a": 3.916, "c": 13.442}, "sites": [["Pd", "2a", 0, 0, 0], ["Cu", "2b", 0, 0, 0.5], ["Cu", "4e", 0, 0, 0.2477], ["Zn", "8g", 0, 0.5, 0.1284]], "relaxed_in": "r²SCAN", "starting_structure": "a calculated one from the Alexandria database"}, "values": {"unscreened_plasma_energy_of_free_electrons_eV": 7.78, "least_unscreened_plasma_energy_over_polarisations_eV": 6.56, "polarisation_of_plasmon_and_onset": "across c", "lowest_plasmon_eV": 12.53, "interband_onset_eV": null, "reflectance_percent": {"450 nm": 39, "550 nm": 83, "633 nm": 91, "650 nm": 92}, "permittivity_at_633_nm": {"ε1": -16, "ε2": 3.4}, "dip_in_reflectance": {"wavelength_nm": 460, "reflectance_percent": 39}, "interband_ε2": {"0.5 eV": 79, "0.75 eV": 86, "1 eV": 26, "1.25 eV": 10, "1.5 eV": 5.5, "2 eV": 2.5, "3 eV": 8.7, "5 eV": 6.2}, "plasmonic_quality_−ε1/ε2_at_633_nm": 4.8, "colour_CIELAB": {"L*": 91, "a*": -1, "b*": 36, "C*": 36}, "sunlight_absorbed_by_an_opaque_piece_percent": 18, "daylight_through_a_10_nm_film_percent": 56, "width_of_hyperbolic_range_eV": 0.0, "absorption_of_a_small_sphere_in_water_um2_per_um3": {"400 to 700 nm": 29, "700 to 1350 nm": 0.86}, "mean_interband_ε2_from_800_to_2500_nm": 40}, "ground_state": {"method": "r²SCAN", "program": "dft", "energy_above_hull_meV_per_atom": 11, "magnetic_order": "none"}, "notes_on_the_results": {"notes": ["The free electrons' plasma energy is 7.78 eV (8.3 across c and 6.6 along c). The plasmon is given for light polarised across c, where the crystal conducts best. With the transitions between bands, the lowest plasmon lies at 12.53 eV, where that polarisation's ε₁ rises through zero and ε₂, with the free electrons' part, is 1.5.", "Up to 8 eV, the mean ε₂ of the transitions between bands has a local peak of 9.1 at 3.2 eV. For light polarised across c, the ε₂ of the transitions between bands is already over 1 at 0.3 eV, the lowest energy that is looked at, so no onset is given. A clear window, in which it stays under 1 just above the plasmon, is looked for only where the plasmon lies under 5 eV.", "Between 0.5 and 5 eV, a small sphere of it in water absorbs with its most prominent peak at 2.45 eV, where its cross-section for each volume is 70 μm² per μm³ and ε is −3.7 + 3.4i for the polarisation that absorbs most. The sphere's plasmon needs ε₁ near −3.5 and a small ε₂."]}, "run_times": {"this_property": ["r²SCAN single point with independent-particle optics (8 atoms, 576 k-points, 103 bands, k·p interpolation between the k-points): 63 s on 4 vCPUs (AMD EPYC)."]}}